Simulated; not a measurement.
{"formula": "Sr3CoIrO6", "space_group": "R-3c", "property": "surface energy and band edges", "of": {"face": "(1 1 -2 0)", "termination": "2 Sr, with 2 O at 0.19 Å beneath it as cut"}, "method": {"name": "r²SCAN on a slab, with HSE06 for the band edges that are marked so", "program": "dft", "known_error": "Magnets with a gap are untested, and on ten faces of other crystals ionisation energies were on average 0.8 eV too low in r²SCAN and 0.4 eV off in HSE06, and up to 1.7 and 1.1 too low."}, "notes": ["The slab was started in the crystal's magnetic order, and no other was tried at the face.", "The moments are sizes, for each element's outermost atoms, however deep those lie. Each is within a sphere whose radius is about 0.4 of its atom's shortest bond, so a change in that bond at the face changes the value by that alone.", "The cut breaks 26.1 Sr–O (2.45 to 2.74 Å) bonds per nm², for the two new faces together.", "The slab's atoms weren't shaken in DFT, so any distortion that orders the orbitals at the face may have been missed. In our tests with a U on six faces whose ions have a choice of orbitals, shaking lowered two surface energies, by 12 and 23%.", "The slab is bare and stoichiometric. A learned potential (PET-OMat) chose its cut and starting positions, from which r²SCAN relaxed it, with its middle held. A reconstruction may have been missed.", "The values leave out spin–orbit coupling.", "The remaining notes are on the crystal's structure and ground state.", "The magnetic orders were compared without spin–orbit coupling, which is strong on Ir, and can change which is lowest.", "r²SCAN can choose the wrong magnetic order, or give one to a crystal that really has none."], "caution": "Some of these results are doubtful; see the notes after them.", "structure": {"cell": {"a": 9.621, "c": 11.043}, "sites": [["Sr", "18e", 0.3659, 0, 0.25], ["Co", "6a", 0, 0, 0.25], ["Ir", "6b", 0, 0, 0], ["O", "36f", 0.0202, 0.1722, 0.3842]], "relaxed_in": "r²SCAN", "starting_structure": "a calculated one from the Materials Cloud three-dimensional crystals database, as copied in the data set Massive Atomic Diversity", "slab": {"atoms": 110, "thickness_A": 24.1, "surface_cell": {"a": 6.64, "b": 9.24, "gamma": 93.5}}}, "values": {"surface_energy_J_per_m2": 1.05, "ionisation_energy_eV": 2.28, "electron_affinity_eV": 1.96, "ionisation_energy_hse06_eV": 3.17, "electron_affinity_hse06_eV": 1.51, "gap_at_face_eV": 0.32, "tensile_surface_stress_averaged_over_directions_N_per_m": 1.4, "outer_atoms_move_out_from_slab_middle_A": {"Sr": -0.21}, "moment_within_spheres_of_topmost_atoms_μB": {"Co": 2.65, "Ir": 0.42}, "their_moment_within_spheres_in_the_crystal_μB": {"Co": 2.64, "Ir": 0.42}}, "ground_state": {"method": "r²SCAN", "program": "dft", "energy_above_hull_meV_per_atom": 8, "magnetic_order": "ferromagnetic", "kind_of_order_is_decided_in_this_method": false}, "notes_on_the_results": {"notes": ["In r²SCAN+U (U = 2.3 eV on Co) the crystal has a gap of 0.45 eV. Here it's relaxed and cut without the U, which our slabs keep only for closed shells, or for magnets with a clear gap. The slab's d or f electrons may still have settled in other orbitals than the crystal's, which isn't checked directly.", "The remaining notes are on the crystal's structure and ground state.", "The magnetic order is undecided, since the lowest states are too close to rank with confidence.", "A distortion to a lower symmetry strains the crystal by up to 0.7% and shifts atoms by up to 0.08 Å, which is averaged out in the structure that is given.", "Without a U, the gap in r²SCAN of a compound with moments on an open d shell can be several times too narrow."]}, "run_times": {"this_property": ["The learned potential PET-OMat, first guess at the structure, which DFT may not use (22 atoms): 8 s on 4 vCPUs (AMD EPYC).", "The learned potential PET-OMat, screening and relaxations of candidate slabs, 4 runs: from 68 s (at most 96 atoms, 1 face) to 5.0 min (at most 96 atoms, 10 faces) on 16 vCPUs (AMD EPYC), summing to 12 min.", "r²SCAN relaxation in a fixed cell, 10 runs (spin-polarised, cell with vacuum): from 3.0 min (66 atoms, 12 k-points, 7 steps) to 26 min (110 atoms, 24 k-points, 9 steps) on 16 vCPUs (AMD EPYC), summing to 79 min.", "r²SCAN single point, 17 runs (spin-polarised): from 26 s (22 atoms, 150 k-points) to 14 min (110 atoms, 54 k-points, cell with vacuum) on 16 vCPUs (AMD EPYC), summing to 70 min.", "r²SCAN single point (110 atoms, 54 k-points, spin-polarised, cell with vacuum): 18 min on 32 vCPUs (AMD EPYC).", "r²SCAN single point with band energies, 4 runs (spin-polarised): from 14 s (22 atoms, 75 k-points, bands at 1 k-point) to 19 min (110 atoms, 54 k-points, bands at 17 k-points, cell with vacuum) on 16 vCPUs (AMD EPYC), summing to 32 min.", "r²SCAN single point with band energies (22 atoms, 30 k-points, bands at 1 k-point, spin-polarised): 29 s on 4 vCPUs (AMD EPYC).", "r²SCAN single point with band energies (110 atoms, 54 k-points, bands at 17 k-points, spin-polarised, cell with vacuum): 23 min on 32 vCPUs (AMD EPYC).", "HSE06 single point with band energies (22 atoms, 30 k-points, bands at 5 k-points, spin-polarised): 73 s on 16 vCPUs (AMD EPYC).", "HSE06 single point, 2 runs (spin-polarised, cell with vacuum): 6.7 min (44 atoms, 9 k-points) and 15 min (66 atoms, 6 k-points) on 16 vCPUs (AMD EPYC).", "HSE06 single point, 2 runs (66 atoms, 12 k-points, spin-polarised, cell with vacuum): 11 min each on 32 vCPUs (AMD EPYC).", "Together these used 91 vCPU-hours.", "These runs were for 4 cuts of its faces together."]}}